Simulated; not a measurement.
{"formula": "ZnGe(PO4)2", "space_group": "C2/m", "property": "lattice thermal conductivity", "of": {"temperature_K": 600}, "method": {"name": "the phonons' Boltzmann equation with three-phonon, four-phonon and isotope scattering, and wave-like tunnelling between branches, on forces from r²SCAN", "program": "The DFT code, phono3py 4.13 and FourPhonon 1.3, with our own scripts for the force constants", "known_error": "In our tests near 300 K, some in PBEsol, crystals that were too anharmonic for this method or had imaginary modes came out at 0.3 to 4 times the measured value."}, "notes": ["The crystal is taken as perfectly ordered, and any mixing of its elements on one kind of site, as in a solid solution, would usually lower the conductivity, and greatly if their masses differ widely.", "Wavevectors q are in the reciprocal axes of the conventional cell.", "The remaining notes are on the crystal's structure and ground state.", "The gap in r²SCAN is typically 20 to 30% too narrow, by our tests."], "caution": "Some of these results are doubtful; see the notes after them.", "structure": {"cell": {"a": 7.712, "b": 5.146, "c": 6.493, "beta": 93.41}, "sites": [["Zn", "2a", 0, 0, 0], ["Ge", "2c", 0, 0, 0.5], ["P", "4i", 0.3428, 0, 0.2716], ["O", "4i", 0.2322, 0, 0.4594], ["O", "4i", 0.2429, 0, 0.0668], ["O", "8j", 0.0374, 0.2541, 0.7135]], "relaxed_in": "r²SCAN", "starting_structure": "a calculated one, made by putting other elements into a structure from the Materials Project or the Crystallography Open Database and relaxing it with the learned potential PET-OMat"}, "values": {"conductivity_W_per_m_K": null}, "ground_state": {"method": "r²SCAN", "program": "dft", "energy_above_hull_meV_per_atom": 23, "magnetic_order": "none"}, "notes_on_the_results": {"notes": ["The conductivity isn't settled, since at 600 K the calculated widths of its phonons are on average 9.1% of their frequencies, and we trust this perturbation theory only up to 8%. Without four-phonon scattering, whose calculated rates are unsure once they are so high, the mean width would be 4.6%. The fitted force constants give no imaginary phonon.", "The solution itself came to 2.05 W/(m K), as a mean over directions. That and the figures below may be far off, and count as no values. In our tests, crystals that were too anharmonic mostly came out at 0.4 to 0.9 times their measured conductivities, but CuI at 4 times. The force constants were fitted to the forces in 118 randomly displaced supercells, with Born charges found by perturbation theory with r²SCAN.", "By direction, the solution came to 2.16 W/(m K) along a, 2.46 along b and 1.48 along c, and its principal values are 1.24, 2.46 and 2.46. The lowest lies 26° from c.", "The heat capacity is 3.32 MJ/(m³ K). In displacements as large as classical thermal motion's, the cubic forces are 17% of the harmonic ones. The strongest bonds set that figure, which says little of a loosely held atom. Over all the modes, most of which carry little heat, the phonons' widths are on average 9.1% of their frequencies, and would be 4.6% without four-phonon scattering. Four-phonon collisions make 30% of the scattering of those that carry the heat.", "Half of the heat is carried by phonons below 164 cm⁻¹, and nine tenths below 495, in a spectrum that reaches 1240 and whose widest gap runs from 709 to 891. Half is carried by free paths of over 1.5 nm, in modes that hold 3.9% of the heat capacity. Half is carried by phonons that are faster than 3.1 km/s, and half by those that live longer than 0.53 ps. These medians follow whichever modes still carry the heat, so more scattering can raise them.", "By frequency, in steps of 100 cm⁻¹ from zero, the shares of the heat are 34, 24, 19, 9, 4, 2, 1, 0, 0 and 2%, with 5% above 1000. By branch, counted from the lowest at each wavevector, the first 6 carry 6, 6, 17, 15, 10 and 2%, and the other 30 together 44%.", "These are the 8 modes with the largest shares of the heat on this mesh of 630 wavevectors, each with its number of equivalent wavevectors, its frequency, speed and lifetime, and their joint share: branch 4 at q = (1/5, 0, 0), ×2, 62 cm⁻¹, 7.5 km/s, 7.4 ps, 6.5%; branch 3 at q = (0, 0, 1/7), ×2, 45 cm⁻¹, 7.1 km/s, 4.8 ps, 3.0%; branch 1 at q = (1/5, 0, 0), ×2, 32 cm⁻¹, 3.5 km/s, 9.2 ps, 1.8%; branch 3 at q = (0, 2/9, 1/7), ×4, 73 cm⁻¹, 4.2 km/s, 4.9 ps, 1.6%; branch 4 at q = (1/5, 0, 1/7), ×2, 92 cm⁻¹, 7.2 km/s, 2.2 ps, 1.3%; branch 4 at q = (1/5, 1/9, 0), ×4, 93 cm⁻¹, 7.5 km/s, 0.87 ps, 1.2%; branch 3 at q = (0, 1/3, 1/7), ×4, 100 cm⁻¹, 3.9 km/s, 4.1 ps, 1.0%; branch 2 at q = (0, 1/9, 1/7), ×4, 47 cm⁻¹, 4.2 km/s, 2.2 ps, 0.9%. The modes nearest Γ also stand for the longer waves that the mesh misses, so their shares, and those of the lowest frequencies, depend on the mesh. The four-phonon rates are sampled at random, so the lifetime and share of a mode that is scattered mostly that way can be far off.", "It would be 52% higher without four-phonon scattering, the same with one isotope of each element, and the same by relaxation times, which treat every collision as resisting the flow. Tunnelling between modes gives 33% of it, or 0.67 W/(m K), which is left out of the shares of the heat above. Our own correction for the longest sound waves, which phono3py's mesh samples poorly, gives 6% of the conductivity. In grains of 100 nm, whose walls scatter every phonon, it is 1.95 W/(m K), or 95% as much. That includes 0.67 W/(m K) of tunnelling, which was calculated again with the walls' scattering added to the modes' widths. Of the heat in those grains, tunnelling aside, half is carried below 174 cm⁻¹ and nine tenths below 523, and the lowest three branches carry 27%. With tunnelling, the conductivity within such a grain is 1.99 W/(m K) along a, 2.40 along b and 1.41 along c. Tunnelling isn't calculated again for the mean values without four-phonon scattering and with one isotope of each element, but is held at 0.67 W/(m K).", "By the fitted force constants, the lowest optical mode at Γ is 57 cm⁻¹, moving the atoms mostly along b, with 79% of its kinetic energy on Zn and 11% on Ge; and the lowest mode of the waves that double the cell, at q = (0, 0, 1/2), is 42 cm⁻¹, moving the atoms mostly along b, with 98% of its kinetic energy on Zn. A mode can be low because its atoms are heavy, so these shares needn't show which atom is held most loosely.", "At 600 K its phonons are strongly damped. Heat then also shifts their frequencies, which is left out, and can change the value by a third or more.", "A separate calculation of its harmonic spectrum, by frozen waves, found no imaginary mode at its own wavevectors."]}, "run_times": {"this_property": ["Drawing of randomly displaced supercells: 2 s on 4 vCPUs (AMD EPYC).", "r²SCAN single point, 26 runs: from 7 s (48 atoms, 12 k-points) to 12 s (60 atoms, 2×2×2 k-mesh) on 16 vCPUs (AMD EPYC), summing to 3.7 min.", "r²SCAN single point, 96 runs: from 8 s (36 atoms, 2×2×2 k-mesh) to 21 s (60 atoms, 6 k-points) on 4 vCPUs (AMD EPYC), summing to 25 min.", "r²SCAN DFPT permittivity and Born charges with their ground state (12 atoms, 75 k-points, further k-points of its own for the field's response): 9 s on 16 vCPUs (AMD EPYC).", "phono3py and FourPhonon, phonon Boltzmann transport with three-phonon scattering and randomly sampled four-phonon processes, after a fit of force constants to given forces (12 atoms, 630 three-phonon q-points): 5.8 min on 16 vCPUs (AMD EPYC).", "Together these used 4.3 vCPU-hours."]}}